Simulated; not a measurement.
{"formula": "C7H8ClNO3S", "space_group": "Cc", "property": "band gap", "method": {"name": "HSE06, without phonons or spin–orbit coupling, but for the values that name the coupling", "program": "dft", "known_error": "In our tests on crystals of molecules or rare-gas atoms, HSE06's gap was 2 to 4.6 eV narrower than our G₀W₀'s and 3.8 narrower than one measured band gap, though 0.3 above one edge of absorption."}, "notes": ["HSE06's band edges were sought on its k-mesh, at points where the ground state's bands lie at or near their edges, and where its own levels pointed to a narrower gap. So a place that symmetry doesn't fix is usually taken from those bands, and is only rough.", "Coordinates of k are in the reciprocal axes of the conventional cell."], "structure": {"cell": {"a": 7.094, "b": 31.432, "c": 4.901, "beta": 129.98}, "sites": [["C", "4a", 0, 0.0562, 0], ["C", "4a", 0.0346, 0.3436, 0.8816], ["C", "4a", 0.0549, 0.3815, 0.7573], ["C", "4a", 0.173, 0.1287, 0.2672], ["C", "4a", 0.1877, 0.0905, 0.1367], ["C", "4a", 0.3412, 0.1613, 0.3859], ["C", "4a", 0.3839, 0.0864, 0.1375], ["H", "4a", 0.0236, 0.1337, 0.2707], ["H", "4a", 0.0832, 0.0276, 0.1639], ["H", "4a", 0.1506, 0.1983, 0.4816], ["H", "4a", 0.2056, 0.3857, 0.7559], ["H", "4a", 0.288, 0.2273, 0.366], ["H", "4a", 0.3528, 0.4333, 0.4983], ["H", "4a", 0.4519, 0.2076, 0.7726], ["H", "4a", 0.4183, 0.453, 0.2289], ["O", "4a", 0.1086, 0.2724, 0.7034], ["O", "4a", 0.3126, 0.2839, 0.3289], ["O", "4a", 0.4497, 0.323, 1.0523], ["N", "4a", 0.3065, 0.2005, 0.5057], ["S", "4a", 0.2466, 0.302, 1.003], ["Cl", "4a", 0.4193, 0.0398, 0.9822]], "relaxed_in": "r²SCAN+rVV10", "starting_structure": "a measured one from the Crystallography Open Database"}, "values": {"band_gap_eV": 5.1, "gap_type": "indirect", "valence_top_at": "near k = (0.83, 0.83, −0.42)", "conduction_bottom_at": "zone-boundary point k = (0.5, 0.5, 0)", "least_direct_gap_eV": 5.16, "least_direct_gap_at": "zone-boundary point k = (0.5, 0.5, 0)", "band_gap_with_spin_orbit_eV": 5.1}, "ground_state": {"method": "r²SCAN+rVV10", "program": "dft", "energy_above_hull_meV_per_atom": 217, "band_gap_eV": 4.24, "magnetic_order": "none"}, "notes_on_the_results": {"notes": ["Spin–orbit coupling doesn't change the gap in r²SCAN on this structure, and so is taken not to change HSE06's."]}, "run_times": {"this_property": ["HSE06 single point with band energies (42 atoms, 15 k-points, bands at 9 k-points): 41 s on 16 vCPUs (Intel Xeon).", "r²SCAN single point (42 atoms, 25 k-points): 27 s on 4 vCPUs (AMD EPYC).", "r²SCAN single point (42 atoms, 108 k-points): 21 s on 16 vCPUs (AMD EPYC).", "r²SCAN single point with band energies, 2 runs (42 atoms, 25 k-points): 19 s (bands at 44 k-points) and 26 s (bands at 71 k-points) on 16 vCPUs (AMD EPYC).", "r²SCAN+SOC single point with band energies (42 atoms, 25 k-points, with a search for the band edges over many further k-points): 1.7 min on 16 vCPUs (AMD EPYC).", "Together these used 58 vCPU-minutes.", "Of these, the runs added for a study of the band edges with spin–orbit coupling (methods run: r²SCAN, r²SCAN+SOC) used 47 vCPU-minutes.", "A calculation may also rest on runs that weren't added for it."]}}